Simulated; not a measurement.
{"formula": "CuNiO2", "space_group": "C2/m", "property": "surface energy and band edges", "of": {"face": "(1 1 0)", "termination": "O, with CuNi at 1.03 Å beneath it as cut"}, "method": {"name": "r²SCAN+U (U = 2.4 eV on Ni) on a slab, with HSE06 for the band edges that are marked so", "program": "dft", "known_error": "Magnets with a gap are untested, and on ten faces of other crystals ionisation energies were on average 0.8 eV too low in r²SCAN and 0.4 eV off in HSE06, and up to 1.7 and 1.1 too low. No slab in those tests had a U."}, "notes": ["The slab was started in the crystal's magnetic order, and no other was tried at the face.", "The band edges are the crystal's own, and leave out the face's states in the gap.", "The moments are sizes, for each element's outermost atoms, however deep those lie. Each is within a sphere whose radius is about 0.4 of its atom's shortest bond, so a change in that bond at the face changes the value by that alone.", "With a U, the d or f electrons at a face may have several states, and no other was sought.", "The slab is bare and stoichiometric. A learned potential (PET-OMat) chose its cut and starting positions, from which r²SCAN+U relaxed it, with its middle held. A reconstruction may have been missed.", "The remaining notes are on the crystal's structure and ground state.", "r²SCAN binds monovalent Cu in oxides too weakly against divalent Cu and the metal, by about 0.1 eV for each Cu atom in our test against measurement. So it makes Cu₂O unstable against CuO and Cu, though the real one is stable.", "r²SCAN+U can choose the wrong magnetic order, or give one to a crystal that really has none."], "caution": "The crystal's structure or ground state is in some doubt; see the notes after the results.", "structure": {"cell": {"a": 5.47, "b": 2.825, "c": 5.603, "beta": 117.26}, "sites": [["Cu", "2a", 0, 0, 0], ["Ni", "2c", 0, 0, 0.5], ["O", "4i", 0.4201, 0, 0.7312]], "relaxed_in": "r²SCAN+U (U = 2.4 eV on Ni)", "starting_structure": "a calculated one from the Materials Project", "slab": {"atoms": 64, "thickness_A": 19.5, "surface_cell": {"a": 5.6, "b": 6.16, "gamma": 66.0}}}, "values": {"surface_energy_J_per_m2": 1.78, "ionisation_energy_eV": 6.66, "electron_affinity_eV": 5.5, "ionisation_energy_hse06_eV": 7.62, "electron_affinity_hse06_eV": 4.6, "gap_at_face_eV": 0.56, "filled_surface_states_above_valence_top_eV": 0.28, "empty_surface_states_below_conduction_bottom_eV": 0.31, "tensile_surface_stress_averaged_over_directions_N_per_m": 0.9, "outer_atoms_move_out_from_slab_middle_A": {"O": -0.16}, "moment_within_spheres_of_topmost_atoms_μB": {"Cu": 0.43, "Ni": 1.59}, "their_moment_within_spheres_in_the_crystal_μB": {"Cu": 0.6, "Ni": 1.64}}, "ground_state": {"method": "r²SCAN+U", "program": "dft", "energy_above_hull_meV_per_atom": 31, "magnetic_order": "antiferromagnetic"}, "notes_on_the_results": {"notes": ["The cut breaks 12.7 Cu–O (1.96 Å) and 12.7 Ni–O (2.09 Å) bonds per nm², besides 12.7 Cu–O (2.82 Å) contacts, for the two new faces together.", "The remaining notes are on the crystal's structure and ground state.", "A non-collinear magnetic order, of which none was calculated, is likely to be lower.", "The crystal has moments on Cu, which has no U, and in our tests on such compounds the gap in r²SCAN+U was typically a third of HSE06's."]}, "run_times": {"this_property": ["The learned potential PET-OMat, first guess at the structure, which DFT may not use (8 atoms): 13 s on 4 vCPUs (AMD EPYC).", "The learned potential PET-OMat, screening and relaxations of candidate slabs, 3 runs (at most 96 atoms): from 40 s (1 face) to 3.7 min (14 faces) on 16 vCPUs, summing to 5.3 min.", "r²SCAN+U relaxation in a fixed cell, 6 runs (spin-polarised, cell with vacuum): from 27 s (40 atoms, 18 k-points, 3 steps) to 1.9 min (64 atoms, 16 k-points, 3 steps) on 16 vCPUs, summing to 6.0 min.", "r²SCAN+U single point, 8 runs (spin-polarised, cell with vacuum): from 10 s (40 atoms, 9 k-points) to 3.1 min (72 atoms, 25 k-points) on 16 vCPUs, summing to 11 min.", "r²SCAN+U single point, 4 runs (spin-polarised): from 19 s (8 atoms, 160 k-points) to 56 s (24 atoms, 15 k-points, cell with vacuum) on 4 vCPUs (Intel Xeon), summing to 2.9 min.", "r²SCAN+U single point with band energies, 3 runs (spin-polarised, cell with vacuum): from 2.6 min (40 atoms, 32 k-points, bands at 43 k-points) to 6.0 min (72 atoms, 25 k-points, bands at 20 k-points) on 16 vCPUs (Intel Xeon), summing to 11 min.", "r²SCAN+U single point with band energies (8 atoms, 96 k-points, bands at 1 k-point, spin-polarised): 14 s on 4 vCPUs (Intel Xeon).", "HSE06 single point with band energies (8 atoms, 96 k-points, bands at 4 k-points, spin-polarised): 10 s on 16 vCPUs (AMD EPYC).", "HSE06 single point, 3 runs (spin-polarised, cell with vacuum): from 2.5 min (40 atoms, 9 k-points) to 4.7 min (48 atoms, 9 k-points) on 16 vCPUs, summing to 11 min.", "Together these used 12 vCPU-hours.", "These runs were for 3 cuts of its faces together."]}}